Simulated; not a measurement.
{"material": "amorphous SiO₂/largely crystalline HfO₂ with an oxide layer of 75% Ac and 25% Pb", "family": "dipole layers between amorphous silica and largely crystalline hafnia", "design": {"dopant": "Pb", "codopant": "Ac", "share": 75}, "added_cations_1e14_per_cm2": {"Ac": 5.44, "Pb": 1.81}, "method": "Learned potentials made this structure. NEP89 quenched the two films, and PET-MAD relaxed them, and then, with every mass set to 25 u, melted the middle of the stack at 5000 K, held it at 3200 K for 4.5 ps, cooled it to 1400 K in 9 ps and then to 100 K, and relaxed it. r²SCAN at 500 eV (PAW, Γ point, dipole correction) then relaxed it for up to 12 steps, towards 0.12 eV/Å. Atoms tagged 0 stayed where the potentials put them, and those tagged 2 moved as one body. The undoped stacks' and crystalline oxides' values were calculated beforehand in the DFT code, with the same PAW files. A threshold shift is the vacuum step of a blank, which is the same stack with a layer of HfO₂, less this stack's.", "check_against_measurements": "This method missed its check: for six elements, differences between mean shifts were 0.32 V off, where 0.25 was allowed and predicting no change gives 0.44. That supports a large change's direction, and not its size. The other quantities are unchecked. No measured shift was compared for Ac. No measured shift was compared for Pb.", "limits": "There is no silicon channel, gate metal or fixed charge, and the layer was put at the interface by hand. The potentials have no explicit long-range electrostatics. PET-MAD's energies favour large dipoles more than r²SCAN's do, so it probably exaggerates differences between layers. The slab's free faces can set its gap. The melt's height is fixed by an assumed volume for each oxide, which the added thickness mostly repeats.", "note": "This is one small glass. Its step scatters from glass to glass by 0.6 to 1.2 V, depending on the layer, so only the mean of many is a prediction. A state's shares are as the DFT code divides it among the atoms, and another division would give other shares.", "zero_of_the_shifts": "The blank only adds HfO₂ to HfO₂, which should shift nothing, yet its vacuum step lies 0.26 ± 0.05 V from that of the stack with no layer, for an unknown cause. So the zero of these shifts is unsure by about that much, and those from the blank were mostly more negative than the measured ones.", "threshold_shift_of_all_cells_V": {"mean": -0.815, "standard_error": 0.072, "cells": 127, "mean_from_the_stack_with_no_layer": -0.549}, "r2SCAN": {"vacuum_step_hafnia_less_silica_eV": -0.78, "slab_gap_eV": 3.963, "highest_filled_state_shares": {"O": 0.73, "Si": 0.01, "Hf": 0.02, "Ac": 0.01, "Pb": 0.23}, "lowest_empty_state_shares": {"O": 0.45, "Si": 0.0, "Hf": 0.44, "Ac": 0.09, "Pb": 0.01}, "threshold_shift_V": -1.081, "largest_force_left_eV_per_angstrom": 0.08, "dopants": {"Ac": {"effective_coordination_number": 5.97, "oxygen_bond_angstrom": 2.589, "share_of_its_oxygens_on_Si": 0.23, "share_of_its_oxygens_on_Hf": 0.87}, "Pb": {"effective_coordination_number": 3.05, "oxygen_bond_angstrom": 2.274, "share_of_its_oxygens_on_Si": 0.5, "share_of_its_oxygens_on_Hf": 0.5}}, "Si_O_Si_bridges": 44, "oxygens_on_one_Si": 8, "O_O_bonds": 0}, "structure_from_the_learned_potentials": {"cell_angstrom": [10.5, 10.5, 30.0], "elements": "O O O O Si O Si O O O O O Si O O Si Si Si O Si Si O O O Si O Si O O Si O O O Si O O O O O Si Si O O Si O O O O O Si Si O O O O O O Si Si O Si O O O Si Si O O Si O O Si O Hf Hf O O O O O O O O O O O O Hf O O Hf Hf O O O Hf Hf O O Hf O Hf Hf O Hf Hf Hf Hf O O Hf O Hf O O O O O O O O O O Hf O O O O Hf Hf Hf Hf O O O O Hf O Hf O O Hf O O O O O Ac O O Ac Ac Pb O Ac O Pb O O Ac Ac O O", "tags": "0100111100100001010001101111000100100000111011001000101111110001101011012121122222111221122212221112111211211122221211112111212221121222222121111111111111111111111", "positions_angstrom": [[7.958, 3.794, 7.695], [6.179, 8.62, 10.094], [5.118, 6.359, 5.395], [9.864, 5.05, 6.144], [2.898, 9.698, 9.649], [1.12, 2.899, 10.039], [3.792, 5.189, 10.319], [6.511, 9.497, 15.398], [9.252, 0.925, 7.846], [0.346, 1.408, 5.713], [5.808, 2.527, 12.535], [6.62, 9.999, 7.709], [1.799, 3.466, 8.658], [5.679, 4.941, 7.484], [5.818, 0.955, 5.536], [10.004, 7.726, 12.114], [1.825, 1.175, 6.391], [7.789, 10.403, 15.78], [1.164, 7.209, 6.602], [4.845, 2.131, 6.087], [5.746, 4.946, 5.851], [6.358, 3.514, 9.811], [7.351, 4.505, 12.078], [1.703, 10.051, 6.396], [1.696, 1.785, 11.111], [3.462, 7.168, 13.149], [6.274, 7.038, 10.401], [4.959, 6.261, 9.884], [5.318, 7.782, 7.725], [0.31, 5.913, 7.176], [3.46, 8.271, 6.05], [2.638, 2.394, 12.255], [8.858, 8.914, 8.875], [5.643, 9.071, 8.658], [2.941, 8.718, 10.954], [2.117, 8.838, 8.475], [7.311, 4.863, 5.386], [4.976, 3.59, 5.335], [1.847, 2.175, 7.679], [2.095, 8.552, 6.877], [9.006, 7.371, 9.3], [9.1, 9.565, 16.342], [8.569, 0.557, 10.515], [9.296, 1.217, 6.217], [1.056, 7.551, 12.522], [3.252, 4.107, 9.225], [4.357, 10.012, 8.976], [9.771, 6.56, 8.201], [7.616, 6.581, 9.609], [6.4, 3.652, 8.168], [5.002, 7.804, 6.125], [8.697, 2.614, 5.641], [9.955, 7.318, 10.58], [8.28, 0.032, 5.668], [0.178, 10.206, 9.922], [9.015, 6.682, 12.875], [2.555, 6.079, 10.891], [9.253, 10.447, 9.115], [9.926, 0.082, 11.35], [9.635, 9.31, 12.332], [6.719, 10.214, 6.072], [3.318, 1.574, 5.813], [5.481, 2.404, 7.597], [0.405, 1.185, 12.005], [7.531, 5.981, 12.821], [8.514, 4.124, 6.199], [2.491, 0.656, 10.243], [6.064, 8.851, 5.447], [6.032, 3.666, 11.411], [7.17, 0.823, 17.042], [1.253, 4.799, 7.908], [2.575, 7.424, 11.841], [6.315, 2.443, 22.842], [9.246, 7.943, 17.576], [7.779, 2.441, 24.234], [5.043, 0.716, 21.085], [2.929, 6.748, 16.168], [1.061, 5.944, 22.845], [1.062, 9.448, 22.841], [1.064, 2.447, 22.851], [9.037, 9.457, 22.644], [3.826, 7.697, 24.6], [10.391, 0.448, 20.952], [3.973, 2.198, 18.507], [8.971, 3.41, 16.305], [6.632, 4.189, 24.664], [3.789, 9.458, 22.645], [2.398, 7.984, 17.593], [4.132, 8.578, 18.358], [3.824, 4.195, 24.611], [5.202, 7.692, 23.135], [7.784, 5.94, 24.233], [10.037, 6.567, 16.253], [1.387, 7.696, 24.653], [9.04, 2.444, 22.652], [5.196, 0.694, 23.134], [3.741, 2.595, 13.913], [2.314, 9.802, 16.569], [1.113, 3.774, 17.592], [10.446, 0.697, 23.136], [3.007, 4.013, 20.259], [4.092, 9.45, 20.416], [0.931, 9.25, 20.358], [6.637, 7.692, 24.66], [3.571, 6.072, 20.362], [6.386, 7.758, 19.121], [7.784, 9.445, 24.23], [4.538, 2.537, 20.379], [10.013, 6.363, 18.713], [6.346, 3.848, 17.369], [2.534, 5.944, 24.23], [6.311, 9.443, 22.845], [2.532, 2.445, 24.239], [9.072, 4.196, 24.608], [10.39, 4.301, 21.018], [1.38, 0.694, 24.663], [7.431, 6.237, 20.127], [2.552, 8.01, 20.604], [8.293, 8.674, 19.298], [6.72, 2.434, 19.588], [9.071, 0.693, 24.609], [0.574, 8.812, 18.421], [5.418, 4.271, 20.946], [9.389, 5.945, 20.53], [6.629, 0.694, 24.659], [5.95, 9.7, 19.414], [3.822, 0.697, 24.607], [1.383, 4.198, 24.665], [10.449, 7.697, 23.132], [6.608, 4.572, 19.269], [8.02, 2.457, 17.853], [10.448, 4.193, 23.139], [7.257, 7.287, 17.342], [9.039, 5.946, 22.648], [9.076, 7.698, 24.601], [3.791, 5.942, 22.648], [2.533, 9.448, 24.229], [3.789, 2.449, 22.653], [5.196, 4.19, 23.139], [9.698, 1.517, 18.379], [6.313, 5.94, 22.848], [10.007, 4.879, 17.292], [10.328, 7.666, 21.062], [6.523, 6.952, 12.004], [3.908, 4.36, 14.721], [5.09, 5.916, 18.863], [4.588, 4.43, 11.521], [0.517, 0.885, 16.131], [8.465, 0.994, 14.794], [2.466, 0.107, 19.98], [4.525, 0.407, 16.893], [3.518, 4.412, 17.231], [2.099, 5.859, 14.306], [7.101, 5.702, 14.342], [7.099, 3.084, 14.581], [2.453, 1.954, 15.3], [5.837, 7.278, 15.452], [5.171, 1.771, 15.064], [8.654, 4.238, 18.853], [0.976, 2.519, 19.904], [7.858, 0.183, 20.553], [5.087, 7.628, 20.918], [2.462, 6.214, 18.73]]}, "structure_after_r2SCAN": {"cell_angstrom": [10.5, 10.5, 30.0], "elements": "O O O O Si O Si O O O O O Si O O Si Si Si O Si Si O O O Si O Si O O Si O O O Si O O O O O Si Si O O Si O O O O O Si Si O O O O O O Si Si O Si O O O Si Si O O Si O O Si O Hf Hf O O O O O O O O O O O O Hf O O Hf Hf O O O Hf Hf O O Hf O Hf Hf O Hf Hf Hf Hf O O Hf O Hf O O O O O O O O O O Hf O O O O Hf Hf Hf Hf O O O O Hf O Hf O O Hf O O O O O Ac O O Ac Ac Pb O Ac O Pb O O Ac Ac O O", "tags": "0100111100100001010001101111000100100000111011001000101111110001101011012121122222111221122212221112111211211122221211112111212221121222222121111111111111111111111", "positions_angstrom": [[7.958, 3.794, 7.695], [6.174, 8.606, 10.096], [5.118, 6.359, 5.395], [9.864, 5.05, 6.144], [2.906, 9.68, 9.655], [1.139, 2.902, 10.045], [3.843, 5.164, 10.296], [6.92, 9.08, 15.106], [9.252, 0.925, 7.846], [0.346, 1.408, 5.713], [5.912, 2.411, 12.384], [6.62, 9.999, 7.709], [1.799, 3.466, 8.658], [5.679, 4.941, 7.484], [5.818, 0.955, 5.536], [10.118, 7.673, 12.088], [1.825, 1.175, 6.391], [8.189, 9.997, 15.506], [1.164, 7.209, 6.602], [4.845, 2.131, 6.087], [5.746, 4.946, 5.851], [6.387, 3.474, 9.769], [7.446, 4.44, 11.938], [1.703, 10.051, 6.396], [1.746, 1.78, 11.102], [3.614, 7.074, 13.056], [6.312, 7.032, 10.442], [5.028, 6.228, 9.88], [5.318, 7.782, 7.725], [0.31, 5.913, 7.176], [3.46, 8.271, 6.05], [2.738, 2.34, 12.213], [8.858, 8.914, 8.875], [5.643, 9.071, 8.658], [2.964, 8.699, 10.949], [2.117, 8.838, 8.475], [7.311, 4.863, 5.386], [4.976, 3.59, 5.335], [1.847, 2.175, 7.679], [2.095, 8.552, 6.877], [9.058, 7.382, 9.326], [9.483, 9.155, 16.121], [8.612, 0.54, 10.538], [9.296, 1.217, 6.217], [1.151, 7.495, 12.539], [3.273, 4.093, 9.195], [4.357, 10.012, 8.976], [9.771, 6.56, 8.201], [7.681, 6.602, 9.673], [6.4, 3.652, 8.168], [5.002, 7.804, 6.125], [8.697, 2.614, 5.641], [10.1, 7.342, 10.531], [8.28, 0.032, 5.668], [0.208, 10.198, 9.889], [9.096, 6.616, 12.768], [2.6, 6.054, 10.838], [9.27, 10.443, 9.122], [9.987, 0.049, 11.343], [9.743, 9.256, 12.295], [6.719, 10.214, 6.072], [3.318, 1.574, 5.813], [5.481, 2.404, 7.597], [0.449, 1.177, 11.978], [7.638, 5.871, 12.757], [8.514, 4.124, 6.199], [2.5, 0.646, 10.21], [6.064, 8.851, 5.447], [6.093, 3.626, 11.358], [7.551, 0.456, 16.726], [1.253, 4.799, 7.908], [2.649, 7.378, 11.829], [6.816, 2.014, 22.654], [9.696, 7.521, 17.361], [8.281, 2.011, 24.046], [5.52, 0.298, 20.904], [3.202, 6.321, 16.022], [1.563, 5.514, 22.657], [1.563, 9.019, 22.653], [1.566, 2.017, 22.663], [9.539, 9.027, 22.456], [4.327, 7.268, 24.412], [10.909, 0.025, 20.796], [4.441, 1.735, 18.309], [9.418, 2.919, 16.11], [7.133, 3.76, 24.476], [4.29, 9.028, 22.457], [2.83, 7.578, 17.467], [4.597, 8.208, 18.137], [4.325, 3.766, 24.423], [5.703, 7.262, 22.947], [8.286, 5.511, 24.045], [10.373, 6.095, 16.025], [1.888, 7.267, 24.466], [9.541, 2.015, 22.464], [5.697, 0.264, 22.946], [4.095, 2.3, 13.741], [2.668, 9.344, 16.392], [1.522, 3.29, 17.369], [10.947, 0.267, 22.948], [3.5, 3.575, 20.037], [4.587, 9.044, 20.197], [1.422, 8.825, 20.184], [7.138, 7.262, 24.472], [4.085, 5.619, 20.195], [6.898, 7.35, 18.98], [8.286, 9.016, 24.042], [5.032, 2.093, 20.154], [10.488, 5.931, 18.493], [6.815, 3.479, 17.19], [3.035, 5.514, 24.042], [6.813, 9.014, 22.657], [3.034, 2.015, 24.051], [9.573, 3.766, 24.42], [10.893, 3.89, 20.832], [1.882, 0.264, 24.475], [7.935, 5.801, 19.967], [3.048, 7.601, 20.396], [8.8, 8.206, 19.124], [7.144, 2.033, 19.4], [9.572, 0.264, 24.421], [1.012, 8.375, 18.26], [5.878, 3.869, 20.762], [9.899, 5.531, 20.33], [7.13, 0.264, 24.472], [6.466, 9.267, 19.274], [4.324, 0.267, 24.419], [1.885, 3.768, 24.477], [10.95, 7.267, 22.944], [7.083, 4.173, 19.094], [8.389, 2.022, 17.653], [10.949, 3.764, 22.952], [7.702, 6.904, 17.162], [9.54, 5.517, 22.46], [9.578, 7.268, 24.413], [4.293, 5.512, 22.46], [3.034, 9.019, 24.041], [4.29, 2.019, 22.465], [5.698, 3.761, 22.951], [9.978, 1.019, 18.307], [6.814, 5.51, 22.66], [10.424, 4.424, 17.096], [10.851, 7.219, 20.879], [6.576, 6.877, 12.035], [4.135, 4.035, 14.577], [5.579, 5.514, 18.687], [4.649, 4.384, 11.482], [0.904, 0.484, 15.955], [8.855, 0.573, 14.494], [2.942, -0.311, 19.803], [4.869, 0.002, 16.534], [3.95, 4.003, 17.094], [2.392, 5.539, 14.143], [7.317, 5.458, 14.267], [7.559, 2.746, 14.367], [2.954, 1.418, 15.134], [6.131, 6.976, 15.453], [5.615, 1.555, 14.854], [9.117, 3.8, 18.65], [1.442, 2.074, 19.697], [8.391, -0.187, 20.339], [5.572, 7.208, 20.736], [2.953, 5.782, 18.585]]}, "run_times": ["melt and quench of 2 cells with the learned potential PET-MAD, 64 runs (163 atoms): 2,033 to 6,212 s each on 4 vCPUs (AMD EPYC, Intel Xeon).", "r²SCAN relaxation, 128 runs (163 atoms): 341 to 1,994 s each on 16 vCPUs (AMD EPYC, Intel Xeon).", "HSE06 single point, 4 runs (163 atoms): 802 to 1,280 s each on 16 vCPUs (AMD EPYC, Intel Xeon)."]}